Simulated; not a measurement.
{"formula": "Mg2ZnN2", "space_group": "I4/mmm", "property": "point defect", "of": {"defect": "Mg on Zn's site"}, "method": {"name": "HSE06 supercell at one k-point, with the atoms held where r²SCAN left them after a search in PBEsol, and corrected for its size", "program": "VASP 6.6.1, with our DFT code for the band gap and the permittivities, and pydefect 0.10.1 for the correction"}, "notes": ["Charges from +2 to −2 were calculated, in a supercell of 65 atoms whose images lie 10.0 Å apart. There, at one mean-value k-point, away from Γ, VASP relaxed 14 defect structures with PBEsol, and then, with r²SCAN, the best at each charge that the defect held. A relaxation stops, often at its first step in the second functional, once it is predicted to gain under 4 meV more in the first or 8 meV in the second, and that gain is counted. One that runs out of steps may have up to 50 meV left. The size correction (after Kumagai and Oba) uses a static permittivity of 11.7 to 12.7 by axis.", "An electron that might trap itself beside it wasn't sought. This Mg has no valence electron left to give once the defect's charge is 0, so at +2 the further holes are on the host's atoms. Only the nearest neighbours are listed, so longer bonds may be left out."], "structure": {"cell": {"a": 3.128, "c": 12.132}, "sites": [["Mg", "4e", 0, 0, 0.3277], ["Zn", "2a", 0, 0, 0], ["N", "4e", 0, 0, 0.1504]], "relaxed_in": "r²SCAN", "starting_structure": "a calculated one, made by putting other elements into a structure from the Materials Project or the Crystallography Open Database and relaxing it with the learned potential PET-OMat"}, "values": {"host_band_gap_eV": 1.33, "stable_charges": [2, 0], "further_charges_may_be_stable": true, "transition_levels": [{"charges": "+2/0", "above_valence_band_eV": 0.43, "below_conduction_band_eV": 0.9}]}, "ground_state": {"method": "r²SCAN", "program": "our DFT code", "energy_above_hull_meV_per_atom": 62, "magnetic_order": "none"}, "notes_on_the_results": {"notes": ["VASP then ran HSE06 on two of the defect's structures and on the perfect cell, with the atoms held. Those are the states that were stable in r²SCAN or might become so, and the hybrid hasn't tested any other charge. The valence-band top is the perfect cell's highest level, moved by r²SCAN's step from its k-point to the true top, and the gap of 1.3 eV is HSE06's by our DFT code.", "As the Fermi level rises through the gap, the defect's charge goes from +2 to 0. (+2/0) lies 0.43 eV above the valence-band top and 0.90 eV below the conduction-band bottom. It takes more than one electron at once, and there the charge +1 lies at most 0.43 eV higher (which is what a free hole adds to the charge of 0), so the size of any negative U isn't known. No negative state was found to be stable in the gap.", "Counting from the valence-band top, the study from r²SCAN's energies, in the same gap, has (+2/0) at 0.35 eV.", "At a charge of 0, it has 2 N at 1.91 Å, where Zn had 2 N at 1.82 Å. At a charge of +2, it has 3 N at 1.97 to 2.06 Å, where Zn had 2 N at 1.82 Å, and 2 N atoms have moved 1.5 to 1.7 Å off their sites, and two N have formed a bond of 1.56 Å.", "The remaining notes are on the crystal's structure and ground state.", "The crystal lies 62 meV per atom above another structure of this formula, one from our own calculations in space group I4/mmm too but with its atoms arranged differently.", "At its size, the gap in r²SCAN is typically 20 to 40% too narrow, by our tests, and can be under half the real one."], "on_the_method": {"known_error": "This sort of defect wasn't checked systematically, but donors' levels deeper than 0.1 eV were 0.3 eV from measured ones on average, and anion vacancies' 0.5 eV."}}, "run_times": {"this_property": ["Our DFT code, r²SCAN single point (5 atoms, 144 k-points): 3 s on 4 vCPUs (Intel Xeon Platinum 8488C).", "Our DFT code, HSE06 single point with band energies (5 atoms, 243 k-points, bands at 2 k-points): 17 s on 16 vCPUs (Intel Xeon).", "Our DFT code, r²SCAN single point with band energies (5 atoms, 486 k-points, bands at 4 k-points): 3 s on 4 vCPUs (Intel Xeon 6975P-C).", "Our DFT code, r²SCAN DFPT Γ-point phonons, permittivity and Born charges with their ground state (5 atoms, 400 k-points, further k-points of its own for the field's response): 14 s on 16 vCPUs (AMD EPYC).", "pydefect, finite-size charge corrections, 13 runs: 2 to 4 s each on 4 vCPUs, summing to 32 s.", "Its runs, timed or not, include those on the perfect crystal, and the semilocal search for the defect's structures."]}}